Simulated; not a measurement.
{"formula": "LiAgZnF6", "space_group": "P4_2nm", "property": "band gap", "method": {"name": "HSE06, without phonons or spin–orbit coupling", "program": "dft", "known_error": "We have no test on such magnets, and in our tests on 44 magnetic insulators of 3d metals HSE06 missed the measured gap by 0.7 eV on average."}, "notes": ["Whether the gap is direct is judged in the zone of the magnetic cell, which is twice as large as the crystal's primitive cell and folds its bands.", "The remaining notes are on the crystal's structure and ground state.", "r²SCAN can choose the wrong magnetic order, or give one to a crystal that really has none."], "values": {"band_gap_eV": 2.76, "gap_type": "indirect, but nearly direct", "least_direct_gap_eV": 2.77}, "structure": {"cell": {"a": 4.735, "c": 9.423}, "sites": [["Li", "2a", 0, 0, 0], ["Ag", "2a", 0, 0, 0.3331], ["Zn", "2a", 0, 0, 0.6681], ["F", "4c", 0.1904, 0.1904, 0.8327], ["F", "4c", 0.1975, 0.1975, 0.5048], ["F", "4c", 0.1997, 0.1997, 0.1635]], "relaxed_in": "r²SCAN", "starting_structure": "a calculated one from the Alexandria database"}, "ground_state": {"method": "r²SCAN", "program": "dft", "energy_above_hull_meV_per_atom": 29, "band_gap_eV": 1.2, "magnetic_order": "antiferromagnetic"}, "run_times": {"this_property": ["HSE06 single point with band energies (36 atoms, 45 k-points, bands at 11 k-points, spin-polarised): 2.7 min on 32 vCPUs (Intel Xeon)."]}}